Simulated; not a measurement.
{"formula": "La2NiAg", "space_group": "P2_1/m", "property": "relaxed structure and formation energy", "method": {"name": "r²SCAN", "program": "dft", "known_error": "On alloys and other crystals with few anions or none in our tests, it missed measured formation enthalpies by 0.05 eV per atom and volumes by 1.5% on average. Its competing phases and elements may have used one too. Put on one zero, their energies agreed within 0.13 meV per atom in nine of ten, but about one magnetic run in fifty ended in another state."}, "notes": ["A learned potential took the relaxation's first steps, and DFT finished it. No distortion of lower symmetry was looked for, except any that an order of spins or orbitals brings, so the crystal may be unstable against one.", "The hull is built from a list of measured and predicted phases of these elements, in the same method. Most of those were relaxed by a learned potential and then loosely by DFT, which in a few left the potential's cell as it was.", "In our tests the cohesive energies of 22 transition metals missed by 0.4 eV per atom on average, and a compound carries its elements' errors in proportion.", "The states at the Fermi level are averaged over about 0.1 eV.", "A label such as La1 counts that element's sites, in the structure's order.", "The formation energy is relative to double hcp La, ferromagnetic fcc Ni and fcc Ag.", "Our list of phases has no other structure of this formula, so none was compared."], "values": {"formation_energy_eV_per_atom": -0.268, "energy_above_hull_meV_per_atom": 4, "cohesive_energy_eV_per_atom": 4.11, "band_gap_eV": 0.0, "states_at_fermi_level_per_eV_per_atom": 0.85, "unenhanced_sommerfeld_coefficient_mJ_per_K2_per_mol_of_atoms": 1.99, "density_g_per_cm3": 7.12, "volume_Å3_per_atom": 25.91, "magnetic_order": "none", "dimensions_of_bonding": 3, "is_polar": false, "nearest_neighbours_Å": {"Ag–Ag": 2.88, "Ni–Ni": 2.89, "La–Ni": 2.94}, "neighbours": {"La1": "4 Ni (2 at 2.94, 1 at 3.01 and 1 at 3.21 Å), 3 Ag (2 at 3.26 and 1 at 3.32 Å) and 7 La at 3.56 to 3.95 Å", "La2": "3 Ni (2 at 2.95 and 1 at 2.96 Å), 4 Ag (1 at 3.26, 2 at 3.28 and 1 at 3.30 Å) and 5 La (1 at 3.56, 2 at 3.75 and 2 at 3.95 Å)", "Ni": "2 Ni at 2.89 Å and 7 La at 2.94 to 3.21 Å", "Ag": "2 Ag at 2.88 Å (104° apart) and 7 La at 3.26 to 3.32 Å"}, "lowest_mixture_of_other_formulas": [{"formula": "La4Ni2Ag3", "space_group": "P2/m", "share_of_atoms": 0.703, "formation_energy_eV_per_atom": -0.289, "structure_is_by_analogy": true}, {"formula": "La12Ni6Ag", "space_group": "Im-3", "share_of_atoms": 0.297, "formation_energy_eV_per_atom": -0.23, "structure_is_from": "Alexandria"}], "energy_above_that_mixture_meV_per_atom": 4}, "structure": {"cell": {"a": 5.93, "b": 4.54, "c": 8.112, "beta": 108.37}, "sites": [["La", "2e", 0.2305, 0.25, 0.1575], ["La", "2e", 0.2389, 0.25, 0.7203], ["Ni", "2e", 0.6596, 0.25, 0.0353], ["Ag", "2e", 0.657, 0.25, 0.5389]], "relaxed_in": "r²SCAN", "before_relaxation": {"source": "a guess, made by putting other elements into another crystal's structure, and relaxing or resizing it with learned potentials", "space_group": "P2_1/m", "cell": {"a": 5.964, "b": 4.524, "c": 8.184, "beta": 109.01}, "sites": [["La", "2e", 0.2277, 0.25, 0.1587], ["La", "2e", 0.244, 0.25, 0.7251], ["Ni", "2e", 0.6597, 0.25, 0.036], ["Ag", "2e", 0.6567, 0.25, 0.5383]]}}, "notes_on_the_results": {"notes": ["The relaxed crystal is itself among the listed phases, one built by analogy with a form of La₂CoAg.", "No lower state came from starting with parallel or opposed spins."]}, "run_times": {"relaxation_and_ground_state": ["The learned potential PET-OMat, first guess at the structure, which DFT may not use (8 atoms): 9 s on 4 vCPUs (Intel Xeon).", "r²SCAN single point, 15 runs (8 atoms): from 19 s (168 k-points, light settings) to 76 s (168 k-points, spin-polarised, light settings) on 4 vCPUs (AMD EPYC), summing to 10 min.", "r²SCAN single point, 3 runs: from 15 s (8 atoms, 420 k-points) to 30 s (16 atoms, 100 k-points, spin-polarised, light settings) on 16 vCPUs (AMD EPYC), summing to 71 s.", "r²SCAN relaxation (8 atoms, 200 k-points, 5 steps): 17 s on 16 vCPUs (AMD EPYC).", "r²SCAN single point with band energies (8 atoms, 240 k-points, bands at 324 k-points): 25 s on 16 vCPUs (AMD EPYC).", "Together these used 72 vCPU-minutes."]}}